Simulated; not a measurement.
{"formula": "BaCa(SeO4)2", "space_group": "R-3", "property": "lattice thermal conductivity", "of": {"temperature_K": 300}, "method": {"name": "the phonons' Boltzmann equation with three-phonon, four-phonon and isotope scattering, and wave-like tunnelling between branches, on forces from r²SCAN", "program": "The DFT code, phono3py 4.13 and FourPhonon 1.3, with our own scripts for the force constants", "known_error": "In our test of r²SCAN near 300 K on 44 crystals that are bonded in three dimensions, it lay typically 13% above single crystals' measured values and 50% above polycrystals', and one in ten was off by a factor of 2."}, "notes": ["The crystal is taken as perfectly ordered, and any mixing of its elements on one kind of site, as in a solid solution, would usually lower the conductivity, and greatly if their masses differ widely.", "The conductivity is a mean over directions, for the perfect lattice as it is at 0 K, whether or not that survives to this temperature.", "The force constants were fitted to the forces in 118 randomly displaced supercells, with Born charges found by perturbation theory with r²SCAN.", "The strongest bonds set the cubic forces' share, which says little of a loosely held atom.", "The carriers' medians are weighted by the heat that each mode carries, and that of the free path needn't be the product of the other two. These medians follow whichever modes still carry the heat, so more scattering can raise them.", "Branches are counted from the lowest at each wavevector.", "The phonons' mesh has 729 wavevectors, and a listed mode's share of the heat is that of all its equivalent wavevectors together. The modes nearest Γ also stand for the longer waves that the mesh misses, so their shares, and those of the lowest frequencies, depend on the mesh. The four-phonon rates are sampled at random, so the lifetime and share of a mode that is scattered mostly that way can be far off.", "Tunnelling between branches is in the conductivity, and is left out of the shares of the heat and of the medians.", "An element's sites are numbered in the order in which the structure lists them.", "Wavevectors q are in the reciprocal axes of the conventional cell.", "The remaining notes are on the crystal's structure and ground state.", "The gap in r²SCAN is typically 20 to 30% too narrow, by our tests."], "values": {"conductivity_W_per_m_K": 1.6, "conductivity_by_axis_W_per_m_K": {"a": 1.6, "b": 1.6, "c": 1.5}, "isotopically_pure_conductivity_W_per_m_K": 1.6, "conductivity_in_100_nm_grains_W_per_m_K": 1.4, "conductivity_by_axis_within_one_100_nm_grain_W_per_m_K": {"a": 1.5, "b": 1.5, "c": 1.4}, "frequency_below_which_heat_is_carried_in_100_nm_grains_cm-1": {"50%": 55, "90%": 181}, "percent_of_heat_by_the_lowest_three_branches_in_100_nm_grains": 63, "lattice_thermal_diffusivity_mm2_per_s": 0.78, "isochoric_heat_capacity_MJ_per_m3_K": 2.06, "heat_carriers": {"median_free_path_nm": 6.8, "median_speed_km_per_s": 2.2, "median_lifetime_ps": 2.9, "percent_of_heat_capacity_that_carries_half_the_heat": 1.6}, "frequency_below_which_heat_is_carried_cm-1": {"50%": 50, "90%": 163}, "percent_of_heat_by_frequency_cm-1": {"0 to 25": 19, "25 to 50": 31, "50 to 75": 18, "75 to 100": 11, "100 to 125": 6, "125 to 150": 3, "150 to 175": 2, "175 to 200": 2, "200 to 225": 1, "225 to 250": 2, "over 250": 5}, "percent_of_heat_by_branch": {"1": 24, "2": 24, "3": 19, "4": 5, "5": 5, "6": 3, "7 to 36": 20}, "modes_that_carry_the_most_heat": [{"branch": 2, "at": "q = (1/9, 0, 0)", "equivalent_wavevectors": 6, "frequency_cm-1": 22, "speed_km_per_s": 3.1, "lifetime_ps": 14, "percent_of_heat": 4.1}, {"branch": 3, "at": "q = (1/9, 0, 0)", "equivalent_wavevectors": 6, "frequency_cm-1": 36, "speed_km_per_s": 4.4, "lifetime_ps": 6.7, "percent_of_heat": 4.0}, {"branch": 1, "at": "q = (1/9, 0, 0)", "equivalent_wavevectors": 6, "frequency_cm-1": 19, "speed_km_per_s": 2.8, "lifetime_ps": 12, "percent_of_heat": 2.9}, {"branch": 3, "at": "q = (0, 1/9, 1/3)", "equivalent_wavevectors": 6, "frequency_cm-1": 39, "speed_km_per_s": 3.9, "lifetime_ps": 7.4, "percent_of_heat": 2.8}, {"branch": 1, "at": "q = (0, 1/9, 1/3)", "equivalent_wavevectors": 6, "frequency_cm-1": 23, "speed_km_per_s": 3.1, "lifetime_ps": 10, "percent_of_heat": 2.4}, {"branch": 3, "at": "q = (0, 0, 1/3)", "equivalent_wavevectors": 2, "frequency_cm-1": 18, "speed_km_per_s": 3.6, "lifetime_ps": 30, "percent_of_heat": 2.2}, {"branch": 3, "at": "q = (1/9, 0, 1/3)", "equivalent_wavevectors": 6, "frequency_cm-1": 46, "speed_km_per_s": 4.4, "lifetime_ps": 4.1, "percent_of_heat": 1.9}, {"branch": 2, "at": "q = (1/9, 0, 1/3)", "equivalent_wavevectors": 6, "frequency_cm-1": 18, "speed_km_per_s": 1.9, "lifetime_ps": 21, "percent_of_heat": 1.9}], "heat_capacity_weighted_anharmonic_linewidth_percent_of_frequency": 4.0, "cubic_forces_at_classical_thermal_displacements_percent_of_harmonic": 16, "four_phonon_percent_of_heat_carrying_phonons_scattering": 16, "tunnelling_percent_of_conductivity": 21}, "structure": {"cell": {"a": 5.222, "c": 22.931}, "sites": [["Ba", "3a", 0, 0, 0], ["Ca", "3b", 0, 0, 0.5], ["Se", "6c", 0, 0, 0.2502], ["O", "6c", 0, 0, 0.3221], ["O", "18f", 0.0164, 0.3083, 0.7716]], "relaxed_in": "r²SCAN", "starting_structure": "a calculated one from the Alexandria database"}, "ground_state": {"method": "r²SCAN", "program": "dft", "energy_above_hull_meV_per_atom": 36, "magnetic_order": "none"}, "notes_on_the_results": {"notes": ["The conductivity would be 18% higher without four-phonon scattering, and 1% higher in the relaxation-time approximation.", "Our own correction for the longest sound waves, which phono3py's mesh samples poorly, gives 9% of the conductivity.", "The grains' walls are taken to scatter every phonon. The conductivity in grains includes 0.33 W/(m K) of tunnelling, which was calculated again with the walls' scattering added to the modes' widths. The values by axis within one grain include tunnelling.", "Tunnelling isn't calculated again for the mean values without four-phonon scattering and with one isotope of each element, but is held at 0.33 W/(m K).", "By the fitted force constants, the lowest optical mode at Γ is 83 cm⁻¹, with 63% of its kinetic energy on O (35% on O2 and 28% on O1), 23% on Ba and 11% on Ca; and the lowest mode of the waves that double the cell, at q = (0, 1/2, 1), is 44 cm⁻¹, with 37% of its kinetic energy on Ba, 28% on Se, 22% on O (14% on O2) and 13% on Ca. A mode can be low because its atoms are heavy, so these shares needn't show which atom is held most loosely.", "A separate calculation of its harmonic spectrum, by frozen waves, found no imaginary mode at its own wavevectors."]}, "run_times": {"this_property": ["Drawing of randomly displaced supercells: 2 s on 4 vCPUs (AMD EPYC).", "r²SCAN single point, 58 runs: from 10 s (36 atoms, 2×2×2 k-mesh) to 26 s (60 atoms, 4 k-points) on 4 vCPUs (AMD EPYC), summing to 17 min.", "r²SCAN single point, 64 runs: from 6 s (48 atoms, 2×2×2 k-mesh) to 16 s (60 atoms, 12 k-points) on 16 vCPUs, summing to 10 min.", "r²SCAN DFPT permittivity and Born charges with their ground state (12 atoms, 49 k-points, further k-points of its own for the field's response): 13 s on 16 vCPUs (AMD EPYC).", "phono3py and FourPhonon, phonon Boltzmann transport with three-phonon scattering and randomly sampled four-phonon processes, after a fit of force constants to given forces (12 atoms, 729 three-phonon q-points): 6.0 min on 16 vCPUs (AMD EPYC).", "Together these used 5.6 vCPU-hours."]}}